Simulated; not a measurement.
{"formula": "CdCr2O4", "space_group": "Fd-3m", "property": "relaxed structure and ground state", "method": {"name": "PBE", "program": "dft", "in_general": "The crystal is relaxed with density functional theory in a plane-wave PAW code, using PBE, a GGA functional, with spin. DFT starts from a learned potential's guess (PET-MAD or PET-OMat) where that lies near the starting structure, and from the starting structure too where the guess goes far. A few collinear magnetic orders are tried wherever a moment survives, and the relaxation keeps the starting symmetry unless such an order lowers it. All this is at 0 K, for perfectly ordered crystals, without zero-point energy, spin–orbit coupling, a Hubbard U or long-range dispersion forces."}, "values": {"volume_Å3_per_atom": 11.65, "density_g_per_cm3": 5.71, "formation_energy_eV_per_atom": -1.727, "band_gap_eV": 1.3, "least_direct_gap_eV": 1.45, "magnetic_order": "antiferromagnetic", "net_spin_moment_μB_per_formula_unit": 0.0, "largest_atomic_spin_moment_μB": 2.38}, "structure": {"origin_choice": 2, "cell": {"a": 8.673}, "sites": [["Cd", "8a", 0.125, 0.125, 0.125], ["Cr", "16d", 0.5, 0.5, 0.5], ["O", "32e", 0.2688, 0.2688, 0.2688]], "relaxed_in": "PBE", "starting_structure": "a measured one from the Crystallography Open Database", "before_relaxation": {"space_group": "Fd-3m", "origin_choice": 2, "cell": {"a": 8.596}, "sites": [["Cd", "8a", 0.125, 0.125, 0.125], ["Cr", "16d", 0.5, 0.5, 0.5], ["O", "32e", 0.2646, 0.2646, 0.2646]]}}, "measured": ["Measured at an unlisted temperature: a = 8.596 Å (Raccah et al., Journal of Applied Physics, 1966; COD 9012052). The relaxed volume is 2.7% larger. In the measured cell, the relaxed fractional coordinates put every atom within 0.07 Å of its measured place. One Cd atom's 4 nearest O in the measured crystal lie at a mean of 2.08 Å, and in the relaxed one the same atoms lie at a mean of 2.16 Å. Either the calculation or the measurement may be at fault, since published coordinates are often much less sure than the cell."], "notes_on_the_results": {"notes": ["Relaxed CdCr₂O₄: space group Fd-3m, 14 atoms in the primitive cell, 11.65 Å³ per atom, 5.71 g/cm³", "Neighbours: Cd has 4 O at 2.16 Å [CdO₄ tetrahedron]. Cr has 6 O at 2.02 Å [CrO₆ octahedron, angles 80 to 100°]. O has 3 Cr at 2.02 Å and 1 Cd at 2.16 Å. The shortest Cr–Cr distance is 3.07 Å, Cd–Cr 3.60 Å and Cd–Cd 3.76 Å.", "Formation energy: −1.727 eV per atom, from hcp Cd (space group P6_3/mmc), antiferromagnetic bcc Cr (space group Im-3m) and O₂ molecules.", "Magnetism: antiferromagnetic, with no net moment. Spins are opposed in 2/3 of the Cr–Cr pairs at 3.07 Å. The spins form (210) layers 1.0 Å apart, two up and two down. The moments within atomic spheres, whose radii are about 0.4 of each atom's shortest bond and so grow with it, are Cr ±2.38 μB.", "This is the lowest state found from six collinear starts. On the structure relaxed from parallel spins, rougher runs with fewer k-points give the states these energies in meV per Cr, by the share of Cr–Cr pairs that are opposed: this order (2/3 at 3.07 Å and 1/3 at 5.32 Å), −11.6; 2/3 at 3.07 Å and 2/3 at 5.32 Å, −7.4; 1/3 at 3.07 Å and 2/3 at 5.32 Å, −6.8; half at 3.07 Å and half at 5.32 Å, −5.7; parallel, 0. With each relaxed and with the full k-points, this state lies 14.4 meV per Cr below parallel spins. The list leaves out the state without moments, which lies at +1567.", "This order strains the crystal by up to 0.5% and shifts atoms by up to 0.02 Å, which is averaged out in the structure above.", "Band gap (PBE): 1.30 eV, indirect. The least direct gap is 1.45 eV. That is in the zone of the magnetic cell, which is twice as large as the crystal's primitive cell and folds its bands."]}, "run_times": {"this_calculation": ["PBE single point, 9 runs: from 4 s (14 atoms, 4×4×4 k-mesh, light settings) to 84 s (28 atoms, 108 k-points, spin-polarised) on 4 vCPUs, summing to 3.0 min.", "PBE relaxation (14 atoms, 4×4×4 k-mesh, spin-polarised, 5 steps): 36 s on 4 vCPUs (Intel Xeon).", "PBE relaxation (28 atoms, 36 k-points, spin-polarised, 6 steps): 40 s on 16 vCPUs (AMD EPYC).", "PBE single point with band energies, 2 runs (28 atoms, 108 k-points, spin-polarised): 26 s (bands at 12 k-points) and 42 s (bands at 42 k-points) on 16 vCPUs (AMD EPYC).", "Together these used 43 vCPU-minutes."]}}